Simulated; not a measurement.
{"formula": "NbCuZnAl", "space_group": "Pmmm", "property": "electric field gradients and quadrupole couplings", "method": {"name": "r²SCAN", "program": "dft", "known_error": "In our tests on 74 crystals, 83 quadrupole couplings of various elements lay typically 10% from the measured ones, and within 25% four times in five, though small ones can be far off."}, "notes": ["The gradients are for atoms at rest. Vzz is the tensor's principal value of largest size. A coupling is the size of eQVzz/h, for the isotope's tabulated quadrupole moment Q (Stone, IAEA, INDC(NDS)-0833, 2021)."], "caution": "Some of these results are doubtful; see the notes after them.", "structure": {"cell": {"a": 3.796, "b": 3.882, "c": 3.959}, "sites": [["Nb", "1a", 0, 0, 0], ["Cu", "1g", 0, 0.5, 0.5], ["Zn", "1d", 0.5, 0, 0.5], ["Al", "1f", 0.5, 0.5, 0]], "relaxed_in": "r²SCAN", "starting_structure": "a calculated one from the Alexandria database"}, "values": {"sites": {"Nb": {"Vzz_1e21_V_per_m2": 1.14, "asymmetry": 0.46, "isotope": "93Nb", "quadrupole_coupling_size_MHz": 8.85, "highest_NQR_line_MHz": 1.45}, "Cu": {"Vzz_1e21_V_per_m2": 4.8, "asymmetry": 0.23, "Vzz_axis": "along a", "isotope": "63Cu", "quadrupole_coupling_size_MHz": 25.5, "highest_NQR_line_MHz": 12.9}, "Zn": {"Vzz_1e21_V_per_m2": 5.66, "asymmetry": 0.0, "isotope": "67Zn", "quadrupole_coupling_size_MHz": 16.7, "highest_NQR_line_MHz": 5.01}, "Al": {"Vzz_1e21_V_per_m2": 3.34, "asymmetry": 0.13, "isotope": "27Al", "quadrupole_coupling_size_MHz": 11.8, "highest_NQR_line_MHz": 3.54}}}, "ground_state": {"method": "r²SCAN", "program": "dft", "energy_above_hull_meV_per_atom": 81, "magnetic_order": "none"}, "notes_on_the_results": {"notes": ["By Löwdin's projections, Cu's d orbitals hold 9.69 electrons, and dxy + dx²−y² − (dxz + dyz)/2 − dz² is −0.04, with z along the axis of Vzz. These counts move charge from anions to cations, so they compare only between sites with like neighbours, and to about 0.03 electron. A positive imbalance makes Vzz more positive, but uneven p orbitals, which aren't counted, often outweigh it.", "At Nb, Zn and Al, a coarser mesh of k-points may change the gradient by up to a quarter, or by 0.04 × 10²¹ V/m² where it is small."]}, "run_times": {"this_property": ["r²SCAN single point with electric field gradients, 2 runs (4 atoms): 13 s (6,720 k-points) and 23 s (16,800 k-points) on 16 vCPUs (AMD EPYC).", "r²SCAN single point (4 atoms, 3,456 k-points): 16 s on 4 vCPUs (AMD EPYC).", "Together these used 11 vCPU-minutes."]}}